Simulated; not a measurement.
{"step": "IrCl(CO)3* + H* → Ir(CO)3* + HCl*", "covered_by": "H*, 8 in the cell, or 7.8 a nm²", "face": "IrAl(110)", "about": "Part of a network of reactions for the thermal atomic layer deposition of IrAl on itself. The slab was cut from the crystal at rev-vdW-DF2's lattice (a = 3.006 Å), and is 6.5 Å thick, with its lowest 50% of atoms held and Al and Ir outermost. In rev-vdW-DF2 it had the lowest surface energy, by only 1 to 3%, of 8 endings of 5 low-index faces that aren't polar, each in its smallest cell, at chemical potentials midway between those of the film's equilibria with its two neighbouring solids. In rev-vdW-DF2's tests of this slab with Cl, CO and an adatom, a finer k-mesh than the energies' moved an energy of adsorption by up to 0.04 eV (2.2%), a wider cell (where the site was the same) by 0.02 eV (1.0%), and more held layers by 0.08 eV (4.1%), where the percentages are of those energies' mean size.", "method": "Plane-wave PAW DFT in our DFT code. rev-vdW-DF2 made the structures and vibrations, from starts that learned potentials proposed, and r²SCAN+rVV10, optB88-vdW and RPBE are single points on those structures. optB88-vdW is close kin to rev-vdW-DF2, so their agreement shows little. RPBE has no dispersion, so it binds large fragments too weakly, to the slab and to each other. A star marks what is adsorbed. Energies are electronic, with no zero-point energy unless they say so. PET-MAD ran with D3 dispersion. The slab is Al32Ir32, with its lowest 32 atoms held, in a cell of 1.02 nm² by 25 Å, with a dipole correction. Its k-mesh is 2×2 shifted for structures and 3×3 for energies, which are extrapolated from a Gaussian smearing of 0.2 eV. Each energy had a search for lower electronic states. rev-vdW-DF2's also tested for a magnet, and the other methods have spin only where it found one. In a bond or a structure the slab's atoms are marked (s) and the layer's (l), and z is from the slab's highest atom under the layer alone. Atoms count as bonded within 1.22 times the sum of their covalent radii plus 0.1 Å, and hollows of different stacking aren't told apart. Wavenumbers are with the slab held still, so by the reduced mass the stretch of a bond to one of its atoms is too low, by up to about half where that atom is much the lighter. The layer is held still too, so the stretch of a heavy atom's bond to one of its light atoms can be several times too low. The layer's copies are spectators, and whatever the equation names is added to them. Every structure has that same count, which stay whole on the slab but are arranged anew, and its energy is taken against the layer alone, as its own search arranged it, which needn't be the lowest way. What is added can squeeze the spectators into the rest of a small cell, which can cost more than on a wide face at this coverage. Only a metal atom that is added, bare or in a complex, may bond to spectators, and not if one of its ligands is their like. Any other bond to one counts as another species, and so as another step. Whether such a layer would form, or last at a process's temperature, isn't tested here. Each reactant and product is at its lowest found, in a cell of its own with the whole layer. But IrCl(CO)3* was sought by landing the free molecule, so a lower form may lie behind a barrier. A path may pass through such a form, and the values still count from the given one.", "the_layer_alone_in_rev-vdW-DF2": {"copies_by_their_bonds": {"H to 1 Ir": 8}}, "search": "The learned potential PET-MAD began 18 scans and 40 guesses with the bonds half made, tried tops in 32 further arrangements of the spectators, and refined the lowest. Another search began from a low pose of IrCl(CO)3* that DFT had relaxed. DFT tried only the lowest few paths, and a lower one may exist. Moves between sites, of the spectators too, are taken to be faster than the step.", "known_errors": ["Against 15 barriers of small molecules on Ru, Rh, Ir and NiAl, derived from measurements (three are those of functionals that match molecular beams, one of them RPBE), the mean absolute error was 0.41 eV (46% of the mean size) in rev-vdW-DF2, 0.50 (55%) in r²SCAN+rVV10, 0.35 (39%) in optB88-vdW and 0.16 (18%) in RPBE. On average rev-vdW-DF2 put the 7 from the gas 0.56 eV (77%) too low, the 5 splittings on the surface 0.29 eV (31%) too low and the 3 recombinations 0.28 eV (22%) too high. In rev-vdW-DF2, 29 differences between them of over 0.2 eV (0.87 on average) were 58% off, and 86% had the right sign. So rev-vdW-DF2 missed our pass mark (0.2 eV and 25%, with differences under 50% off and 85% right in sign). RPBE met it. Trends between faces are barely tested. No measured case had a halogen, a precursor or a large ligand, or was on Mo or a silicide.", "In all 26 whole reactions that were checked against tabulated enthalpies (of metal halides, carbonyls and RuO₄), all four methods put the way from the gaseous precursor to the film too far uphill, by a mean 1.6 to 1.9 eV a molecule (47% to 57% of the mean size). Their spread doesn't show this error, and how it's shared among the steps is unknown.", "That check is of clean faces. Among spectators only two values were checked, water's binding among O on Ru and CO's barrier to burning among O on Rh (with 0.44 of a layer, against the measured 0.5), and the mean absolute error was 0.18 eV (20% of the mean size) in rev-vdW-DF2, 0.33 (37%) in r²SCAN+rVV10, 0.18 (21%) in optB88-vdW and 0.27 (30%) in RPBE. These are too few for a pass.", "A lower arrangement may exist. A fragment that is no step's reactant has seldom had such a start.", "Of 161 random states and tops on covered faces, a search twice as long from another seed found one lower by over 0.1 eV for 29 (18%), by 1.12 eV at most, and only a higher one for 25. It found one for 1 of the 2 that had none.", "In 14 random cases with no spin in the narrower cells, VASP's r²SCAN+rVV10 gave the saddles' heights over their two ends within 0.008 eV of this program's on average (1.0% of their mean size), and 0.04 eV at worst."], "outcome": "The top is a saddle that was converged on DFT's forces, with a negative curvature along its mode. DFT relaxations from its two sides gave the structures before and after it. Those could stop at 0.05 eV/Å, so either may be a shelf and no true minimum.", "top_above_the_reactants_eV": {"covered": {"rev-vdW-DF2": 1.25, "r²SCAN+rVV10": 1.54, "optB88-vdW": 1.15, "RPBE": 1.09, "range": "0.45 eV, 36% of their mean size (0.39 eV without RPBE)"}, "clean": {"rev-vdW-DF2": 0.95, "r²SCAN+rVV10": 1.12, "optB88-vdW": 0.89, "RPBE": 0.61}}, "rise_of_the_top_from_the_clean_face_eV": {"rev-vdW-DF2": 0.38, "r²SCAN+rVV10": 0.24, "optB88-vdW": 0.42, "RPBE": 0.5, "range": "0.26 eV, 68% of their mean size (0.18 eV without RPBE)", "signs": "agree"}, "rates": {"about": "By transition-state theory, at kT/h over the highest in free energy of the top and the two sides, with no tunnelling, diffusion or count of equivalent paths. Where two fragments meet, a constant is per site, and is to be multiplied by both coverages. The adsorbate's atoms vibrate harmonically on a rigid slab, with imaginary modes and those under 50 cm⁻¹ raised to that, which understates the entropy of what is loosely bound. They leave out the layer's own vibrations and the entropy of its arrangements. The products apart have no energy here, so no rise to them is counted.", "°C": [200, 300, 400], "forward": {"rev-vdW-DF2_zero_point_change_to_the_top_eV": -0.01, "rev-vdW-DF2_prefactor_over_the_top_at_300_°C_per_s": "3.1e+12", "log10_rate_constant_per_s": {"rev-vdW-DF2": [-0.7, 1.6, 3.3], "r²SCAN+rVV10": [-3.8, -1.0, 1.0], "optB88-vdW": [0.4, 2.5, 4.0], "RPBE": [1.0, 3.1, 4.5], "range": [4.8, 4.1, 3.5], "range_without_RPBE": [4.2, 3.5, 3.0]}}}, "in_rev-vdW-DF2": {"apart": {"IrCl(CO)3*": "Ir to 1 Al and 2 Ir; C to 1 Ir (×2); Cl to 1 Al and 1 Ir", "H*": "H to 1 Ir"}, "along_the_path": {"before": {"eV_against_the_top_on_the_structures_mesh": -0.51, "parting_Ir1–Cl8_Å": 2.46, "forming_Cl8–H9_Å": 2.16, "bonded": "Ir to 1 Al and 2 Ir; C to 1 Ir; C to 1 Al and 1 Ir; O to 1 Al; H to 1 Ir"}, "top": {"eV_against_the_top_on_the_structures_mesh": 0.0, "parting_Ir1–Cl8_Å": 3.26, "forming_Cl8–H9_Å": 1.35, "bonded": "Ir to 1 Al and 2 Ir; C to 1 Ir; C to 1 Al and 1 Ir; O to 1 Al"}, "after": {"eV_against_the_top_on_the_structures_mesh": -0.03, "parting_Ir1–Cl8_Å": 3.92, "forming_Cl8–H9_Å": 1.31, "bonded": "Ir to 1 Al and 2 Ir; C to 1 Ir; C to 1 Al and 1 Ir; O to 1 Al"}}, "at_the_top": {"bonds_to_the_slab_Å": {"Ir1–Ir(s)": [2.77, 2.8], "Ir1–Al(s)": [2.81], "C2–Ir(s)": [2.06], "C4–Ir(s)": [2.0], "C4–Al(s)": [2.44], "O5–Al(s)": [2.01]}, "own_bonds_Å": {"Ir1–C2": 2.02, "C2–O3": 1.19, "Ir1–C4": 1.93, "C4–O5": 1.25, "Ir1–C6": 1.87, "C6–O7": 1.15, "Cl8–H9": 1.35}, "bader_charge_e": -1.01, "bader_charges_e": {"Ir1": 0.25, "C2": 0.74, "O3": -1.11, "C4": 0.55, "O5": -1.24, "C6": 0.96, "O7": -1.08, "Cl8": -0.36, "H9": 0.29}, "work_function_eV": {"the_layer_alone": 5.13, "with_it": 5.7}, "wavenumbers_cm-1": "43i 39 42 64 75 87 94 108 118 183 226 333 388 429 434 458 464 482 500 504 513 568 698 1482 1729 2015 2068", "to_the_nearest_spectators_Å": ["H9–H(l) 1.77", "O5–H(l) 2.60", "O3–H(l) 2.66"], "structure_Å": "Ir1 0.00 0.00 2.13; C2 -1.80 -0.87 1.88; O3 -2.77 -1.05 2.55; C4 0.03 1.87 1.66; O5 -0.29 2.99 2.12; C6 0.13 0.12 3.99; O7 0.24 0.19 5.14; Cl8 0.78 -2.96 3.25; H9 1.39 -3.21 2.07; Al(s) 1.36 -1.13 -0.06; Ir(s) 0.53 1.38 -0.21; Ir(s) -1.29 -1.10 -0.10; Al(s) -0.38 3.85 0.30; H(l) 2.79 -3.98 1.29; H(l) -2.70 3.59 1.35; H(l) -3.80 -3.03 1.11"}}, "notes": ["On the clean face, the Ir–Cl distance is already 2.97 Å in the minimum before the saddle, which is past what counts as a bond. "], "doubts": ["Some of these results are doubtful; see the notes after them."], "notes_on_the_results": {"doubts": ["IrCl(CO)3* is 0.32 eV higher in rev-vdW-DF2 in the lowest pose found with no bond past the usual limit.", "In rev-vdW-DF2 1 of 7 starts of IrCl(CO)3* didn't stay as they were. The lowest of those became Ir(CO)3* + Cl*, 0.04 eV above the given state, which may be short-lived.", "In rev-vdW-DF2 4 of 5 starts of IrCl(CO)3* on the clean face didn't stay as they were. The lowest of those became Ir(CO)3* + Cl*, 0.40 eV below the given state, which may be short-lived.", "On PET-MAD 47 of 112 starts of IrCl(CO)3* on the clean face broke up, so it may split as it lands. Its state is only the lowest that stayed whole."]}, "run_times": ["a search for a fragment's layers with the learned potential PET-MAD (88 atoms): 1,201 s on 16 vCPUs (AMD EPYC).", "anneals by molecular dynamics, and relaxations with a learned potential, and not DFT (72 atoms): 84 s on one shared H100.", "relaxations with a learned potential, and not DFT (72 atoms): 2 s on one shared H100.", "rev-vdW-DF2 relaxation of a slab in our DFT code, 5 runs (72 atoms): 42 to 88 s each on 16 vCPUs (AMD EPYC).", "rev-vdW-DF2 single point on a slab in our DFT code, with a search for lower electronic states, 4 runs (72 to 81 atoms): 23 to 556 s each on 16 vCPUs (AMD EPYC, Intel Xeon).", "a search for a fragment's poses with the learned potential PET-MAD (72 atoms): 858 s on 16 vCPUs (AMD EPYC).", "a search for a step's saddles with the learned potential PET-MAD, 3 runs (73 to 81 atoms): 2,889 to 5,492 s each on 16 vCPUs (Intel Xeon).", "a search for a fragment's poses among spectators with the learned potential PET-MAD (80 atoms): 679 s on 16 vCPUs (AMD EPYC).", "rev-vdW-DF2 search for a saddle and its ends in our DFT code, with the learned potential PET-MAD choosing the steps, 2 runs (81 atoms): 618 to 1,690 s each on 16 vCPUs (AMD EPYC, Intel Xeon).", "r²SCAN+rVV10 single point on a slab in our DFT code, with a search for lower electronic states, 2 runs (72 to 81 atoms): 123 to 257 s each on 16 vCPUs (AMD EPYC, Intel Xeon).", "optB88-vdW single point on a slab in our DFT code, with a search for lower electronic states, 2 runs (72 to 81 atoms): 41 to 46 s each on 16 vCPUs (AMD EPYC).", "RPBE single point on a slab in our DFT code, with a search for lower electronic states, 2 runs (72 to 81 atoms): 23 to 29 s each on 16 vCPUs (AMD EPYC).", "rev-vdW-DF2 force constants of an adsorbate by finite differences in our DFT code, 2 runs (81 atoms): 549 to 1,107 s each on 16 vCPUs (Intel Xeon)."]}